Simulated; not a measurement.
{"formula": "NaLiSnAs2", "space_group": "C2/m", "property": "electric field gradients and quadrupole couplings", "method": {"name": "r²SCAN+rVV10", "program": "dft", "known_error": "In our tests on 74 crystals, 83 quadrupole couplings of various elements lay typically 10% from the measured ones, and within 25% four times in five, though small ones can be far off."}, "notes": ["The gradients are for atoms at rest. Vzz is the tensor's principal value of largest size. A coupling is the size of eQVzz/h, for the isotope's tabulated quadrupole moment Q (Stone, IAEA, INDC(NDS)-0833, 2021). A site's number counts its element's sites in the structure's order.", "Spin–orbit coupling is left out, which can move the gradients at and beside Sn. In our tests it moved some heavy elements' by next to nothing, and Bi's in Bi₂Se₃ by over half."], "caution": "Some of these results are doubtful; see the notes after them.", "structure": {"cell": {"a": 13.709, "b": 4.231, "c": 8.736, "beta": 102.91}, "sites": [["Na", "4i", 0.1366, 0, 0.1807], ["Li", "4i", 0.1878, 0, 0.5694], ["Sn", "4i", 0.4304, 0, 0.3032], ["As", "4i", 0.1535, 0, 0.8559], ["As", "4i", 0.3768, 0, 0.5818]], "relaxed_in": "r²SCAN+rVV10", "starting_structure": "a calculated one from the Alexandria database"}, "values": {"sites": {"Na": {"Vzz_1e21_V_per_m2": -1.45, "asymmetry": 0.55, "isotope": "23Na", "quadrupole_coupling_size_MHz": 3.63, "highest_NQR_line_MHz": 1.91}, "Li": {"Vzz_1e21_V_per_m2": 0.085, "asymmetry": 0.97, "isotope": "7Li", "quadrupole_coupling_size_MHz": 0.083, "highest_NQR_line_MHz": 0.047}, "Sn": {"Vzz_1e21_V_per_m2": 6.17, "asymmetry": 0.51}, "As1": {"Vzz_1e21_V_per_m2": -23.4, "asymmetry": 0.49, "Vzz_axis": "at 28° to its shortest bond (to Li)", "isotope": "75As", "quadrupole_coupling_size_MHz": 176, "highest_NQR_line_MHz": 91.3}, "As2": {"Vzz_1e21_V_per_m2": -22.7, "asymmetry": 0.49, "Vzz_axis": "along b", "isotope": "75As", "quadrupole_coupling_size_MHz": 171, "highest_NQR_line_MHz": 88.8}}}, "ground_state": {"method": "r²SCAN+rVV10", "program": "dft", "energy_above_hull_meV_per_atom": 41, "magnetic_order": "none"}, "notes_on_the_results": {"notes": ["By Löwdin's projections, As1's p orbital along the axis of Vzz holds 1.64 electrons, and the two across it 1.15 each on average; As2's p orbital along the axis of Vzz holds 1.71 electrons, and the two across it 1.27 each on average. These counts move charge from anions to cations, so they compare only between sites with like neighbours, and to about 0.03 electron. In our tests such counts followed large changes of a gradient, but not always those of about 10%.", "Where the asymmetry is near 1, Vzz's sign and axis say little.", "The remaining notes are on the crystal's structure and ground state.", "In r²SCAN+rVV10, a gap as narrow as this crystal's is often half the real one, or less."]}, "run_times": {"this_property": ["r²SCAN+rVV10 single point with electric field gradients (10 atoms, 200 k-points): 11 s on 16 vCPUs (Intel Xeon).", "r²SCAN+rVV10 single point (10 atoms, 200 k-points): 11 s on 16 vCPUs (Intel Xeon).", "Together these used 5.9 vCPU-minutes."]}}